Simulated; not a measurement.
{"formula": "Gd3CuSiS7", "space_group": "P6_3", "property": "infrared spectrum", "method": {"name": "r²SCAN, from the harmonic vibrations at Γ and the Born charges, with those charges from Berry phases, and with the electronic permittivity in HSE06", "program": "dft", "known_error": "In our tests of r²SCAN on 200 measured infrared and Raman lines of 41 crystals, half of the frequencies were within 1.6% and nine in ten within 7%, soft ones worst, but no intensity was compared with a measurement; none of those tests was on a magnet."}, "notes": ["In our tests HSE06's electronic permittivity was 5% below the measured one in MnO, and 7 to 25% below PBEsol+U's in four oxides.", "By symmetry, the optical modes are 12E2, seen in Raman spectra alone; 11A + 11E1, seen in both Raman and infrared spectra; and 12B, seen in neither.", "Only a few kinds of bond are examined in naming a mode's motion, so it may also stretch others.", "The magnetic order has less symmetry than the atoms, and the modes are averaged over its domains, so any splitting that it causes is left out.", "The lines are at their harmonic, transverse frequencies. Stability away from Γ wasn't calculated. Intensities are areas, averaged over directions and for a mole of the formula as it's written. A relative one has the largest as 100, and is null where symmetry forbids the line. Brackets give the direction of the field that is absorbed. Only the main shares of the kinetic energy are given.", "The remaining notes are on the crystal's structure and ground state.", "The gap in r²SCAN is typically 20 to 30% too narrow, by our tests.", "r²SCAN can choose the wrong magnetic order, or give one to a crystal that really has none."], "caution": "The crystal's structure or ground state is in some doubt; see the notes after the results.", "structure": {"cell": {"a": 9.976, "c": 5.72}, "sites": [["Gd", "6c", 0.1271, 0.3571, 0], ["Cu", "2a", 0, 0, 0.4634], ["Si", "2b", "1/3", "2/3", 0.5888], ["S", "2b", "1/3", "2/3", 0.2217], ["S", "6c", 0.0911, 0.2544, 0.4771], ["S", "6c", 0.1088, 0.5851, 0.7349]], "relaxed_in": "r²SCAN", "starting_structure": "a calculated one from the Materials Project"}, "values": {"infrared_active_lines": 22, "strongest_line_cm-1": 255, "its_intensity_km_per_mol": 1331, "total_intensity_km_per_mol": 5130, "highest_polar_longitudinal_frequency_cm-1": 572, "lines": [{"frequency_cm-1": 50, "symmetry": "A (∥ c)", "relative_intensity": 1, "raman_active": true, "kinetic_energy": "Gd 80%"}, {"frequency_cm-1": 72, "symmetry": "A (∥ c)", "relative_intensity": 3, "raman_active": true, "kinetic_energy": "Cu 75%, Gd 19%"}, {"frequency_cm-1": 76, "symmetry": "E1 (⊥ c)", "relative_intensity": 0, "raman_active": true, "kinetic_energy": "Gd 93%"}, {"frequency_cm-1": 78, "symmetry": "E2", "relative_intensity": null, "raman_active": true, "kinetic_energy": "Gd 93%"}, {"frequency_cm-1": 86, "symmetry": "E2", "relative_intensity": null, "raman_active": true, "kinetic_energy": "Gd 86%"}, {"frequency_cm-1": 87, "symmetry": "B", "relative_intensity": null, "raman_active": false, "kinetic_energy": "Gd 87%"}, {"frequency_cm-1": 89, "symmetry": "B", "relative_intensity": null, "raman_active": false, "kinetic_energy": "Gd 94%"}, {"frequency_cm-1": 99, "symmetry": "B", "relative_intensity": null, "raman_active": false, "kinetic_energy": "Cu 98%"}, {"frequency_cm-1": 104, "symmetry": "E1 (⊥ c)", "relative_intensity": 2, "raman_active": true, "kinetic_energy": "Gd 81%"}, {"frequency_cm-1": 107, "symmetry": "E2", "relative_intensity": null, "raman_active": true, "kinetic_energy": "Gd 92%"}, {"frequency_cm-1": 117, "symmetry": "E2", "relative_intensity": null, "raman_active": true, "kinetic_energy": "Cu 59%, S 33%"}, {"frequency_cm-1": 126, "symmetry": "B", "relative_intensity": null, "raman_active": false, "kinetic_energy": "Gd 94%"}, {"frequency_cm-1": 130, "symmetry": "E1 (⊥ c)", "relative_intensity": 6, "raman_active": true, "kinetic_energy": "Cu 49%, S 30%, Gd 19%"}, {"frequency_cm-1": 137, "symmetry": "E1 (⊥ c)", "relative_intensity": 48, "raman_active": true, "kinetic_energy": "S 54%, Gd 28%, Si 17%"}, {"frequency_cm-1": 139, "symmetry": "A (∥ c)", "relative_intensity": 10, "raman_active": true, "kinetic_energy": "Gd 48%, S 43%"}, {"frequency_cm-1": 152, "symmetry": "A (∥ c)", "relative_intensity": 1, "raman_active": true, "kinetic_energy": "Gd 55%, S 39%"}, {"frequency_cm-1": 152, "symmetry": "E2", "relative_intensity": null, "raman_active": true, "kinetic_energy": "S 61%, Si 23%"}, {"frequency_cm-1": 170, "symmetry": "A (∥ c)", "relative_intensity": 55, "raman_active": true, "kinetic_energy": "S 66%, Gd 25%"}, {"frequency_cm-1": 171, "symmetry": "B", "relative_intensity": null, "raman_active": false, "kinetic_energy": "S 71%, Gd 15%"}, {"frequency_cm-1": 172, "symmetry": "E1 (⊥ c)", "relative_intensity": 7, "raman_active": true, "kinetic_energy": "S 91%"}, {"frequency_cm-1": 181, "symmetry": "E2", "relative_intensity": null, "raman_active": true, "kinetic_energy": "S 94%"}, {"frequency_cm-1": 194, "symmetry": "E1 (⊥ c)", "relative_intensity": 1, "raman_active": true, "kinetic_energy": "S 93%"}, {"frequency_cm-1": 209, "symmetry": "B", "relative_intensity": null, "raman_active": false, "kinetic_energy": "S 91%"}, {"frequency_cm-1": 215, "symmetry": "A (∥ c)", "relative_intensity": 1, "raman_active": true, "kinetic_energy": "S 88%"}, {"frequency_cm-1": 219, "symmetry": "E2", "relative_intensity": null, "raman_active": true, "kinetic_energy": "S 98%"}, {"frequency_cm-1": 226, "symmetry": "E2", "relative_intensity": null, "raman_active": true, "kinetic_energy": "S 94%"}, {"frequency_cm-1": 229, "symmetry": "E1 (⊥ c)", "relative_intensity": 14, "raman_active": true, "kinetic_energy": "S 94%"}, {"frequency_cm-1": 239, "symmetry": "A (∥ c)", "relative_intensity": 1, "raman_active": true, "kinetic_energy": "S 96%"}, {"frequency_cm-1": 247, "symmetry": "B", "relative_intensity": null, "raman_active": false, "kinetic_energy": "S 99%"}, {"frequency_cm-1": 255, "symmetry": "E1 (⊥ c)", "relative_intensity": 100, "raman_active": true, "kinetic_energy": "S 84%"}, {"frequency_cm-1": 263, "symmetry": "E2", "relative_intensity": null, "raman_active": true, "kinetic_energy": "S 93%"}, {"frequency_cm-1": 263, "symmetry": "B", "relative_intensity": null, "raman_active": false, "kinetic_energy": "S 96%"}, {"frequency_cm-1": 290, "symmetry": "E2", "relative_intensity": null, "raman_active": true, "kinetic_energy": "S 90%"}, {"frequency_cm-1": 290, "symmetry": "A (∥ c)", "relative_intensity": 9, "raman_active": true, "kinetic_energy": "S 85%"}, {"frequency_cm-1": 301, "symmetry": "E1 (⊥ c)", "relative_intensity": 2, "raman_active": true, "kinetic_energy": "S 96%"}, {"frequency_cm-1": 301, "symmetry": "B", "relative_intensity": null, "raman_active": false, "kinetic_energy": "S 90%"}, {"frequency_cm-1": 307, "symmetry": "B", "relative_intensity": null, "raman_active": false, "kinetic_energy": "S 96%"}, {"frequency_cm-1": 319, "symmetry": "A (∥ c)", "relative_intensity": 3, "raman_active": true, "kinetic_energy": "S 97%", "motion": "stretches Cu–S"}, {"frequency_cm-1": 329, "symmetry": "E2", "relative_intensity": null, "raman_active": true, "kinetic_energy": "S 78%, Cu 21%", "motion": "stretches Cu–S"}, {"frequency_cm-1": 333, "symmetry": "E1 (⊥ c)", "relative_intensity": 0, "raman_active": true, "kinetic_energy": "S 78%, Cu 22%", "motion": "stretches Cu–S"}, {"frequency_cm-1": 398, "symmetry": "B", "relative_intensity": null, "raman_active": false, "kinetic_energy": "S 99%"}, {"frequency_cm-1": 400, "symmetry": "A (∥ c)", "relative_intensity": 0, "raman_active": true, "kinetic_energy": "S 100%"}, {"frequency_cm-1": 500, "symmetry": "E1 (⊥ c)", "relative_intensity": 74, "raman_active": true, "kinetic_energy": "Si 61%, S 39%", "motion": "stretches Si–S"}, {"frequency_cm-1": 518, "symmetry": "E2", "relative_intensity": null, "raman_active": true, "kinetic_energy": "Si 60%, S 39%", "motion": "stretches Si–S"}, {"frequency_cm-1": 552, "symmetry": "A (∥ c)", "relative_intensity": 45, "raman_active": true, "kinetic_energy": "Si 61%, S 39%", "motion": "stretches Si–S"}, {"frequency_cm-1": 558, "symmetry": "B", "relative_intensity": null, "raman_active": false, "kinetic_energy": "Si 62%, S 38%", "motion": "stretches Si–S"}]}, "ground_state": {"method": "r²SCAN", "program": "dft", "energy_above_hull_meV_per_atom": 0, "magnetic_order": "ferrimagnetic", "kind_of_order_is_decided_in_this_method": false}, "notes_on_the_results": {"notes": ["The Born charges, as means over directions and each element's atoms, are 4.06 for Gd, 0.26 for Cu, 2.95 for Si and −2.20 for S. A line's dipole needn't follow from the mean Born charges, since their principal values run from 3.21 to 5.05 for Gd and from −2.81 to −1.45 for S.", "The remaining notes are on the crystal's structure and ground state.", "The magnetic order is undecided, since the lowest states are too close to rank with confidence.", "The gap depends on the order: in r²SCAN and on the same k-points, another state, with opposed spins and no net moment, has a gap that is 0.05 eV wider."]}, "run_times": {"this_property": ["r²SCAN finite-difference Γ-point phonons with their ground state (24 atoms, 45 k-points, spin-polarised): 55 min on 16 vCPUs (Intel Xeon).", "r²SCAN single point with Berry-phase polarisation, 73 runs (24 atoms, 45 k-points, spin-polarised): 21 s to 1.7 min each on 16 vCPUs, summing to 73 min.", "HSE06 single point (24 atoms, 12 k-points, spin-polarised): 83 s on 16 vCPUs (AMD EPYC).", "HSE06 DFPT permittivity and Born charges with their ground state (24 atoms, 12 k-points, further k-points of its own for the field's response, spin-polarised): 18 min on 32 vCPUs (Intel Xeon).", "Together these used 44 vCPU-hours."]}}